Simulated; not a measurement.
{"material": "amorphous Al₅₈B₂₈P₁₄ oxide", "family": "silicate glasses and oxynitrides", "design": {"base": "Al", "second": "P", "second_percent": 14, "third": "B", "third_percent": 28, "fourth": null, "fourth_percent": 0, "nitrogen": 0}, "nominal_atomic_percent": {"Al": 21.97, "B": 10.61, "O": 62.12, "P": 5.3}, "method": "The learned potential PET-MAD-S 1.6 cooled 6 melts of about 100 atoms (starting temperature 3400 to 3900 K) at 93 to 110 K/ps, with its pressure corrected to DFT's, to 45% of their starting temperature, and then to 300 K in a few ps. r²SCAN+rVV10 then relaxed each glass's atoms and volume at 0 K. Springs kept the hot anions from pairing. So fast a quench leaves more disorder than a real glass has, and the composition may really crystallise or unmix. VASP then calculated the cells in r²SCAN+rVV10 at one k-point, without spin. A cell counts as relaxed if no force is over 0.15 eV/Å. A learned potential proposes how the ions follow a strain or a field, and directions in which it slides are pinned. That can leave one cell's modulus a fifth too high. The moduli are Voigt's averages, an upper bound. Neighbours are counted within 1.32 times the cation's usual distance to its three nearest anions, and their means are over the cations. The mean bond length averages each kind of bond's median. The formation energy is from the elements' crystals and molecules, whose runs had their own cutoff and k-meshes, with no correction. The electrons' responses are plain r²SCAN's. The spectrum is of independent electrons on a finer mesh, with the empty bands raised by HSE06's shift. Tauc's line is fitted where α is 30,000 to 200,000 per cm, and no gap is given where it ends well below the cells' lowest transitions. The index is at 633 nm, from ε∞ in a finite field, with that spectrum's dispersion.", "check_against_measurements": {"summary": "Against measurements on dense films and bulk glasses of oxides and oxynitrides, this method's mean error, and its root-mean-square error in a change, were: density 1% low and 5% (45 cases); Young's modulus 18% low and 21% (29 cases); index 1% high and 3% (34 cases); dielectric constant κ 3% low and 37% (76 cases); Tauc gap 13% low and 23% (31 cases, and 1 with no value). Over amorphous materials of all sorts, they were 1% high and 2% for 50 bond lengths, and 1% high and 13% for 53 coordination numbers. No formation energy or thermal conductivity was compared.", "properties": {"density": {"bar": "met", "least_change_taken_as_resolved": "12%"}, "Young's modulus": {"bar": "missed, with an error in a change of 21% (23% among films), against a bar of 11% and 64% for predicting no change", "least_change_taken_as_resolved": "26%"}, "refractive index": {"bar": "missed, with an error in a change of 4.1% among films, against a bar of 3.5% and 19% for predicting no change", "least_change_taken_as_resolved": "7%"}, "dielectric constant κ": {"bar": "missed, with an error in a change of 37% (45% among films), against a bar of 15% and 90% for predicting no change", "least_change_taken_as_resolved": "45%"}, "Tauc gap": {"bar": "missed, with an error in a change of 23%, against a bar of 9% and 39% for predicting no change", "least_change_taken_as_resolved": "26%"}, "mean bond length": {"bar": "missed, with an error in a change of 2.7% among films, against a bar of 2% and 22% for predicting no change", "least_change_taken_as_resolved": "4%"}, "mean coordination number": {"bar": "missed, with an error in a change of 13% (15% among films), against a bar of 10% and 69% for predicting no change", "least_change_taken_as_resolved": "17%"}}}, "density_g_per_cm3": {"mean": 2.568, "standard_error": 0.062, "cells": 6}, "youngs_modulus_gpa": {"mean": 81.255, "standard_error": 5.466, "cells": 5}, "refractive_index": {"mean": 1.553, "standard_error": 0.02, "cells": 4}, "static_dielectric_constant": {"mean": 5.464, "standard_error": 0.266, "cells": 4}, "tauc_gap_ev": {"mean": 6.534, "standard_error": 0.095, "cells": 4}, "mean_coordination": {"mean": 3.974, "standard_error": 0.023, "cells": 6}, "mean_bond_length_angstrom": {"mean": 1.664, "standard_error": 0.002, "cells": 6}, "formation_energy_ev_per_atom": {"mean": -2.888, "standard_error": 0.006, "cells": 6}, "reuss_lower_bound_on_youngs_modulus_gpa": 68.307, "neighbours": {"Al": {"O": {"number": 4.409, "median_distance_angstrom": 1.791}}, "B": {"O": {"number": 3.062, "median_distance_angstrom": 1.379}}, "O": {"Al": {"number": 1.556, "median_distance_angstrom": 1.791}, "B": {"number": 0.524, "median_distance_angstrom": 1.379}, "P": {"number": 0.342, "median_distance_angstrom": 1.525}}, "P": {"O": {"number": 4.0, "median_distance_angstrom": 1.525}}}, "spectrum": {"note": "Near and below the gap it includes the defect states that so fast a quench leaves.", "photon_energy_ev": [5.5, 6.0, 6.5, 7.0, 7.5, 8.0, 8.5, 9.0, 9.5], "epsilon_2": [0.0, 0.003, 0.018, 0.06, 0.156, 0.279, 0.469, 0.726, 1.078]}, "notes_on_the_results": {"remarks": ["Cell 6 gave no elastic constants. They came out unstable, which this method's noise can cause.", "HSE06's highest filled and lowest empty levels at Γ, which may be a defect's, lie 6.20, 5.77, 6.15, 5.79 eV apart in the cells. It puts the six levels on each side of the gap 1.15 eV further apart, on average, than r²SCAN does.", "Tauc's line is fitted to the cells' mean r²SCAN spectrum of independent electrons, raised by that much, where α is 30,000 to 200,000 cm⁻¹. α first reaches 10,000 cm⁻¹ at 6.85 eV and 100,000 cm⁻¹ at 8.40 eV.", "The cells' own indices are 1.502, 1.543, 1.570, 1.597, and those cells' mean density is 2.539 g/cm³."]}, "run_times": ["melt and quench on the learned potential PET-MAD-S 1.6 (with VASP's single points, to correct its pressure), 6 runs (100 to 101 atoms): 2,399 to 7,312 s each on 4 vCPUs (AMD EPYC, Intel Xeon).", "r²SCAN+rVV10 relaxation in VASP, 6 runs (100 to 101 atoms): 185 to 355 s each on 16 vCPUs (AMD EPYC, Intel Xeon).", "r²SCAN response to a field in VASP, 4 runs (100 to 101 atoms): 563 to 1,206 s each on 16 vCPUs (AMD EPYC, Intel Xeon).", "r²SCAN response to a field in VASP (again, by damped steps, as the Born charges had missed their sum rule) (100 atoms): 1,402 s on 16 vCPUs (Intel Xeon).", "r²SCAN+rVV10 force constants in VASP, 4 runs (100 to 101 atoms): 423 to 551 s each on 16 vCPUs (AMD EPYC, Intel Xeon).", "r²SCAN+rVV10 elastic constants in VASP, 5 runs (100 to 101 atoms): 649 to 1,069 s each on 16 vCPUs (AMD EPYC, Intel Xeon).", "HSE06 levels in VASP, 4 runs (100 to 101 atoms): 126 to 149 s each on 16 vCPUs (AMD EPYC).", "r²SCAN optical spectrum in VASP, 4 runs (100 to 101 atoms): 289 to 556 s each on 16 vCPUs (AMD EPYC, Intel Xeon).", "r²SCAN+rVV10 elastic constants in VASP, with no result: 541 s on 16 vCPUs (Intel Xeon)."]}